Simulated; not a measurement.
{"title": "CH₃* + H* → CH₄(g), at two bonded surface atoms (Ga–CH₃ and As–H) on GaAs(110)", "sort": "recombinative desorption", "process": "epitaxy on GaAs from the vapour, or its doping, pretreatment or contamination", "equation": "CH₃* + H* → CH₄(g)", "surface": "GaAs(110): unreconstructed, and the face of cleavage rather than the usual one of growth. It is clean but for the reacting site. The site is two bonded surface atoms (Ga and As), of which the first bears CH₃ and the second H. In the equation, * marks a group on the surface.", "series": [{"series": "recombinative desorption, as the reaction changes (crystal: GaAs; face: (110); cover of the other sites: none; site: two bonded surface atoms)", "what_changes": "the reaction", "here": "CH₃* + H* → CH₄(g), at two bonded surface atoms (Ga–CH₃ and As–H)"}, {"series": "recombinative desorption, as the crystal changes (reaction: CH₃* + H* → CH₄(g); face: (110); cover of the other sites: none; site: two bonded surface atoms)", "what_changes": "the crystal", "here": "GaAs, at two bonded surface atoms (Ga–CH₃ and As–H)"}, {"series": "recombinative desorption, as the face changes (reaction: CH₃* + H* → CH₄(g); crystal: GaAs; cover of the other sites: none)", "what_changes": "the face", "here": "(110), at two bonded surface atoms (Ga–CH₃ and As–H)"}, {"series": "recombinative desorption, as the site changes (reaction: CH₃* + H* → CH₄(g); crystal: GaAs; face: (110); cover of the other sites: none)", "what_changes": "the site", "here": "at two bonded surface atoms (Ga–CH₃ and As–H)"}, {"series": "recombinative desorption, as the site's atoms change (reaction: CH₃* + H* → CH₄(g); crystal: GaAs; face: (110); cover of the other sites: none; site: two bonded surface atoms)", "what_changes": "the site's atoms", "here": "at two bonded surface atoms (Ga–CH₃ and As–H)"}, {"series": "recombinative desorption, as the strain changes (reaction: CH₃* + H* → CH₄(g); crystal: GaAs; face: (110); cover of the other sites: none; at two bonded surface atoms (Ga–CH₃ and As–H))", "what_changes": "the strain", "here": "none"}], "method": {"slab": "The slab has 5 atomic layers, and was built at the bulk's r²SCAN+rVV10 lattice constants. Its lowest layer is held, as is the underside's ending of H. The top's reconstruction and cover were chosen, and weren't tested against others. For this record DFT relaxed all but the 24 held atoms of the slab's 77 (Ga₃₀As₃₀CH₁₆), in a periodic cell of 11.98 by 11.30 Å at 90° (1.35 nm²) that is 25 Å high.", "dft": "Plane-wave PAW DFT in our DFT code, with a cutoff of 510 eV (around which the plane waves fade out), a 2×2 mesh of k-points shifted from Γ by 0.5 and 0.5 of a step, Gaussian smearing of 0.02 eV and a dipole correction. Each gas is one molecule in a box, at the same cutoff. Structures were converged on r²SCAN+rVV10's own forces, to 0.03 eV/Å unless a doubt says otherwise, by our optimiser, in which a learned potential only chooses the next point. Each energy is then a single point with a search for lower electronic states, magnetic ones included. The values in HSE06-D3(BJ), rev-vdW-DF2, RPBE and ωB97M-V are such single points on r²SCAN+rVV10's structures, and not those methods' own minima or saddles. RPBE has no dispersion term, so can put a state that dispersion binds, as it does a large adsorbed molecule, far too high.", "search": "Paths were searched with the potential PET-MAD (PET-MAD-S 1.6, learned from r²SCAN without spin), with D3(BJ) added. From 1 choice of reacting atoms it relaxed 96 poses with the bonds half made, tried to climb from 2 of them to saddles, and drove the bonds from 10 other starts, and found 6 paths, repeats included. One of the lowest paths was then tried in DFT. Each saddle has a negative curvature in DFT, and was followed down on both sides. A lower path, or another reaction altogether, may exist.", "zero_point_terms": "They are harmonic, from the vibrations of 11 atoms at and around the reacting bonds, with all the others held. Each is for r²SCAN+rVV10's own states, and needn't suit a method whose value is between others.", "warnings": "The optimiser's points go through the program's interface for dynamics, which can warn of a trajectory's energy whenever the search jumps to an unrelated structure. A real change of electronic state at a given structure shows against its single point, and is then listed as a doubt."}, "known_errors": ["This sort of step missed our check against measurements. Against 6 measured barriers to the desorption of H₂ from Si, Ge and diamond, and of HCl and HBr from Ge, with zero-point terms added and the lowest of our mechanisms for each, r²SCAN+rVV10 was off by 0.33 eV on average (15% of their mean size), and too high in 4. On the same structures the error was 0.34 eV (15%) in HSE06-D3(BJ), 0.43 eV (19%) in rev-vdW-DF2, 0.49 eV (21%) in RPBE. Of 8 differences over 0.3 eV between those cases, r²SCAN+rVV10 had the right sign in 8, and was off by 0.63 eV (39%) on average. Most of the references rest on desorption peaks with an assumed prefactor, and are uncertain by about 15%. The largest misses, on diamond, are each for one mechanism. ", "In 94 random steps of this kind, a second search with two to four times the tries found a path more than 0.1 eV lower, or one with no barrier, in 6, where barriers averaged 1.0 eV. Six slower ones hadn't ended, and neither search can find a mechanism that wasn't among its routes.", "On our structures, mostly of non-metals, VASP's single points repeated 133 of r²SCAN+rVV10's barriers to 0.008 eV on average (1% of their mean size), and 159 reaction energies to 0.012 eV (1%). A finer k-mesh moved such values by under 0.01 eV on average (under 1%), and by 0.17 eV at most.", "Energies are electronic ones, extrapolated to no smearing, with no zero-point, thermal or entropy terms and no spin–orbit coupling. They hold for this slab and coverage, and the slab's size wasn't varied for this case."], "doubts": ["Some of these results are doubtful; see the notes after them."], "reacting_bonds": {"site_and_mechanism": "the two groups join and leave", "bonds_to_form": ["C74–H73"], "bonds_to_break": ["Ga5–C74", "As2–H73"]}, "outcome": "One saddle was found on the path.", "values": [{"quantity": "barrier", "definition": "The energy of the saddle less that of the surface before the step. The path itself starts 0.50 eV above the latter, and no barrier between those two was calculated.", "eV": {"r²SCAN+rVV10": 1.54, "HSE06-D3(BJ)": 1.62, "rev-vdW-DF2": 1.45, "RPBE": 1.48, "ωB97M-V": 1.81}, "agreement": "The slab's 4 methods with dispersion span 0.36 eV, or 23% of r²SCAN+rVV10's value.", "zero_point_term_to_add_eV": {"r²SCAN+rVV10": -0.07}}, {"quantity": "reverse barrier", "definition": "The energy of the saddle less that of the path's end.", "eV": {"r²SCAN+rVV10": 1.87, "HSE06-D3(BJ)": 1.93, "rev-vdW-DF2": 1.88, "RPBE": 2.03, "ωB97M-V": 2.12}, "agreement": "The slab's 4 methods with dispersion span 0.25 eV, or 13% of r²SCAN+rVV10's value.", "zero_point_term_to_add_eV": {"r²SCAN+rVV10": -0.13}}, {"quantity": "reaction energy", "definition": "The energy of the products apart less that of the surface before the step. It's negative where the step releases energy. The surface after is the lowest of 2 relaxed forms.", "eV": {"r²SCAN+rVV10": -0.15, "HSE06-D3(BJ)": -0.09, "rev-vdW-DF2": -0.29, "RPBE": -0.69, "ωB97M-V": -0.09}, "agreement": "The slab's 4 methods with dispersion agree on the sign, and span 0.20 eV, or 133% of r²SCAN+rVV10's value. RPBE, without dispersion, has the same sign as r²SCAN+rVV10.", "zero_point_term_to_add_eV": {"r²SCAN+rVV10": 0.03}}, {"quantity": "reaction energy before anything leaves", "definition": "The energy of the path's end less that of the surface before the step.", "eV": {"r²SCAN+rVV10": -0.33, "HSE06-D3(BJ)": -0.31, "rev-vdW-DF2": -0.43, "RPBE": -0.55, "ωB97M-V": -0.3}, "agreement": "The slab's 4 methods with dispersion agree on the sign, and span 0.13 eV, or 39% of r²SCAN+rVV10's value. RPBE, without dispersion, has the same sign as r²SCAN+rVV10.", "zero_point_term_to_add_eV": {"r²SCAN+rVV10": 0.06}}, {"quantity": "desorption energy of what leaves", "definition": "The energy of the products apart less that of the path's end. It includes the surface's relaxation afterwards, and no barrier to it was searched for.", "eV": {"r²SCAN+rVV10": 0.18, "HSE06-D3(BJ)": 0.23, "rev-vdW-DF2": 0.14, "RPBE": -0.14, "ωB97M-V": 0.22}, "agreement": "The slab's 4 methods with dispersion agree on the sign, and span 0.09 eV, or 50% of r²SCAN+rVV10's value. RPBE, without dispersion, has the opposite sign to r²SCAN+rVV10.", "zero_point_term_to_add_eV": {"r²SCAN+rVV10": -0.03}}], "rate_constants": {"about": "log₁₀ of rates in s⁻¹ over one saddle at one site, by harmonic transition-state theory. Each takes its method's energies, and r²SCAN+rVV10's quantum vibrations of the atoms that the zero-point terms cover, with those under 50 cm⁻¹ raised to that. The spread is that of the methods with dispersion. It isn't the whole error, since tunnelling, other paths, anharmonic motion and the other atoms' entropy are left out. None is given where a barrier is too low for the theory, or from a molecule that the method binds by under 3kT. They haven't been checked against measurements, and aren't rates of growth or etching.", "tables": [{"of": "From the surface before the step over the saddle.", "rates": [{"celsius": 400, "log10_per_second": {"r²SCAN+rVV10": 1.9, "HSE06-D3(BJ)": 1.3, "rev-vdW-DF2": 2.6, "RPBE": 2.4, "ωB97M-V": -0.1}, "spread_in_decades": 2.7}, {"celsius": 550, "log10_per_second": {"r²SCAN+rVV10": 4.0, "HSE06-D3(BJ)": 3.5, "rev-vdW-DF2": 4.5, "RPBE": 4.3, "ωB97M-V": 2.3}, "spread_in_decades": 2.2}, {"celsius": 700, "log10_per_second": {"r²SCAN+rVV10": 5.4, "HSE06-D3(BJ)": 5.0, "rev-vdW-DF2": 5.9, "RPBE": 5.7, "ωB97M-V": 4.0}, "spread_in_decades": 1.9}]}, {"of": "Backwards from the path's end over the saddle. The molecule can desorb instead, so this doesn't rank gases by how readily they react.", "rates": [{"celsius": 400, "log10_per_second": {"r²SCAN+rVV10": null, "HSE06-D3(BJ)": -2.5, "rev-vdW-DF2": null, "RPBE": null, "ωB97M-V": -3.9}}]}]}, "states": {"about": "All of these are r²SCAN+rVV10's, unless a key names another method. An atom's number is its place in the cell, and a bonded neighbour is any atom within about 1.3 times the sum of the covalent radii, which at a saddle can be a mere contact. Energies count from the surface before the step, with any arriving gas far away. An imaginary wavenumber is from DFT's curvature along a direction that the optimiser's model gave, so its size is a lower limit. Stiff vibrations are the harmonic ones above 1300 cm⁻¹, of the atoms around the reacting bonds alone. A slab's gap and edges are those of the whole thin slab at its k-points, surface states and underside included, so they aren't the material's own. Those points omit Γ, so they can overstate even the slab's gap, and serve only to compare states. Where a molecule has no bound empty level, its LUMO is a state of its box. The dipole is the whole cell's, and is positive where its positive end is on top.", "in_order": [{"state": "the surface before the step", "is": "a minimum", "energy_eV": 0.0, "lengths_Å": {"C74–H73": 4.04, "Ga5–C74": 1.97, "As2–H73": 1.51}, "stiff_vibrations_per_cm": [1444, 1447, 2183, 3023, 3111, 3119], "bonded_neighbours_Å": {"As2": "H73 1.51, Ga4 2.43, Ga14 2.46, Ga5 2.56", "Ga5": "C74 1.97, As3 2.45, As17 2.48, As2 2.56", "H73": "As2 1.51", "C74": "H75 1.09, H77 1.09, H76 1.09, Ga5 1.97"}, "bader_charges_e": {"As2": -0.3, "Ga5": 0.94, "H73": -0.21, "C74": -0.4}, "gap_eV": {"r²SCAN+rVV10": 1.79, "HSE06-D3(BJ)": 2.18}, "band_edges_from_the_vacuum_eV": {"r²SCAN+rVV10": {"highest_filled": -5.36, "lowest_empty": -3.57}, "HSE06-D3(BJ)": {"highest_filled": -5.55, "lowest_empty": -3.36}}, "dipole_e_Å": -0.03}, {"state": "the path's start", "is": "a minimum", "energy_eV": 0.5, "lengths_Å": {"C74–H73": 3.12, "Ga5–C74": 1.96, "As2–H73": 1.55}, "other_bonds_since_the_reactants": "As2–Ga5 parted"}, {"state": "the saddle", "is": "a saddle", "energy_eV": 1.54, "lengths_Å": {"C74–H73": 1.59, "Ga5–C74": 2.13, "As2–H73": 1.82}, "angles_deg": {"Ga5–C74–H73": 53, "As2–H73–C74": 167}, "imaginary_wavenumber_per_cm": 1127, "stiff_vibrations_per_cm": [1423, 1436, 1504, 2989, 3078, 3140], "bonded_neighbours_Å": {"As2": "H73 1.82, Ga4 2.41, Ga14 2.46, Ga5 2.78", "Ga5": "H73 1.72, C74 2.13, As3 2.40, As17 2.40, As2 2.78", "H73": "Ga5 1.72, As2 1.82", "C74": "H76 1.09, H75 1.09, H77 1.10, Ga5 2.13"}, "bader_charges_e": {"As2": -0.57, "Ga5": 0.87, "H73": 0.0, "C74": -0.39}, "gap_eV": {"r²SCAN+rVV10": 1.79, "HSE06-D3(BJ)": 2.18}, "dipole_e_Å": -0.02}, {"state": "the path's end", "is": "a minimum", "energy_eV": -0.33, "lengths_Å": {"C74–H73": 1.09, "Ga5–C74": 3.23, "As2–H73": 3.31}, "bonded_neighbours_Å": {"As2": "Ga4 2.42, Ga5 2.42, Ga14 2.47", "Ga5": "As17 2.42, As2 2.42, As3 2.42", "H73": "C74 1.09", "C74": "H76 1.09, H75 1.09, H73 1.09, H77 1.09"}, "bader_charges_e": {"As2": -0.63, "Ga5": 0.7, "H73": 0.0, "C74": -0.01}, "gap_eV": {"r²SCAN+rVV10": 1.74, "HSE06-D3(BJ)": 2.13}, "dipole_e_Å": -0.04}, {"state": "the surface after the step", "is": "a minimum", "bonded_neighbours_Å": {"As2": "Ga5 2.42, Ga4 2.42, Ga14 2.47", "Ga5": "As17 2.41, As2 2.42, As3 2.42"}, "bader_charges_e": {"As2": -0.63, "Ga5": 0.68}, "gap_eV": {"r²SCAN+rVV10": 1.73, "HSE06-D3(BJ)": 2.12}, "band_edges_from_the_vacuum_eV": {"r²SCAN+rVV10": {"highest_filled": -5.48, "lowest_empty": -3.75}, "HSE06-D3(BJ)": {"highest_filled": -5.66, "lowest_empty": -3.54}}, "dipole_e_Å": -0.12}, {"state": "the leaving gas", "is": "a molecule of CH₄", "lengths_Å": {"C74–H73": 1.09}, "bonded_neighbours_Å": {"H73": "C74 1.09", "C74": "H77 1.09, H75 1.09, H73 1.09, H76 1.09"}, "bader_charges_e": {"H73": -0.01, "C74": 0.02}, "homo_lumo_gap_eV": {"r²SCAN+rVV10": 9.73, "HSE06-D3(BJ)": 10.18}}]}, "structures": {"about": "Positions in Å of the reacting groups and the atoms that hold them, with the vacuum along +z. The slab is periodic in its plane, so two bonded atoms may be printed a cell apart. The minima and saddles are r²SCAN+rVV10's.", "the path's start": "As2 3.92 1.18 15.40; As3 8.00 1.13 15.50; Ga4 1.87 2.32 14.80; Ga5 6.42 2.95 15.37; Ga14 3.95 -0.09 13.28; As17 6.04 4.17 13.27; H73 4.68 2.28 14.62; C74 5.90 3.81 17.05; H75 4.94 4.30 16.96; H76 5.86 3.05 17.84; H77 6.65 4.56 17.32", "the saddle": "As2 3.93 1.09 15.52; As3 8.00 1.09 15.50; Ga4 1.95 2.30 14.84; Ga5 6.20 2.62 15.06; Ga14 4.03 -0.01 13.32; As17 5.98 4.16 13.22; H73 4.84 2.56 16.10; C74 5.72 3.62 16.87; H75 4.79 4.17 16.99; H76 5.92 3.00 17.74; H77 6.52 4.37 16.77", "the path's end": "As2 3.99 1.14 15.48; As3 7.99 1.15 15.49; Ga4 1.99 2.34 14.82; Ga5 5.99 2.35 14.85; Ga14 3.99 -0.06 13.33; As17 5.99 4.17 13.26; H73 4.95 3.63 17.45; C74 5.95 4.02 17.61; H75 5.89 4.90 18.25; H76 6.57 3.26 18.08; H77 6.41 4.33 16.67"}, "notes_on_the_results": {"doubts": ["The path's start lies 0.50 eV above the surface before the step. No path up to it was converged, so a higher saddle may lie there."]}, "run_times": ["relaxations with the learned potential PET-MAD and D3(BJ) (77 atoms): 30 s on 8 vCPUs (AMD EPYC).", "search for the step's paths with the learned potential PET-MAD and D3(BJ) (77 atoms): 1,176 s on 16 vCPUs (AMD EPYC).", "r²SCAN+rVV10 relaxation in our DFT code, with the learned potential PET-MAD choosing the steps, 3 runs (72 to 77 atoms): 45 to 65 s each on 16 vCPUs (AMD EPYC).", "r²SCAN+rVV10 single point in our DFT code, with a search for lower electronic states, 7 runs (72 to 77 atoms): 102 to 605 s each on 16 vCPUs (AMD EPYC, Intel Xeon).", "r²SCAN+rVV10 search for saddles and their ends in our DFT code, with the learned potential PET-MAD choosing the steps (77 atoms): 653 s on 16 vCPUs (AMD EPYC).", "r²SCAN+rVV10 relaxation of a molecule in our DFT code, with the learned potential PET-MAD choosing the steps (5 atoms): 38 s on 8 vCPUs (Intel Xeon).", "r²SCAN+rVV10 single point of a molecule in our DFT code, with a search for lower electronic states (5 atoms): 24 s on 8 vCPUs (AMD EPYC).", "rev-vdW-DF2 single point of a molecule in our DFT code, with a search for lower electronic states (5 atoms): 16 s on 8 vCPUs (AMD EPYC).", "RPBE single point of a molecule in our DFT code, with a search for lower electronic states (5 atoms): 10 s on 8 vCPUs (AMD EPYC).", "HSE06-D3(BJ) single point of a molecule in our DFT code, with a search for lower electronic states (5 atoms): 18 s on 8 vCPUs (AMD EPYC).", "ωB97M-V single point of a molecule in our DFT code, with a search for lower electronic states (5 atoms): 46 s on 8 vCPUs (AMD EPYC).", "rev-vdW-DF2 single point in our DFT code, with a search for lower electronic states (77 atoms): 73 s on 16 vCPUs (AMD EPYC).", "RPBE single point in our DFT code, with a search for lower electronic states (77 atoms): 69 s on 16 vCPUs (AMD EPYC).", "HSE06-D3(BJ) single point in our DFT code, with a search for lower electronic states (77 atoms): 30 s on one H200.", "ωB97M-V single point in our DFT code, with a search for lower electronic states (77 atoms): 57 s on one H200.", "rev-vdW-DF2 single points on 3 structures in our DFT code, with a search for lower electronic states (77 atoms): 293 s on 16 vCPUs (AMD EPYC).", "RPBE single points on 3 structures in our DFT code, with a search for lower electronic states (77 atoms): 632 s on 16 vCPUs (Intel Xeon).", "HSE06-D3(BJ) single points on 3 structures in our DFT code, with a search for lower electronic states (77 atoms): 71 s on one H100.", "ωB97M-V single points on 3 structures in our DFT code, with a search for lower electronic states (77 atoms): 167 s on one H100.", "r²SCAN+rVV10 force constants by finite differences in our DFT code, 4 runs (72 to 77 atoms): 443 to 3,429 s each on 16 vCPUs (AMD EPYC, Intel Xeon).", "r²SCAN+rVV10 force constants by finite differences in our DFT code (5 atoms): 81 s on 8 vCPUs (AMD EPYC)."]}